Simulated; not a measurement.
{"series": "on α-cristobalite SiO₂(101) with 4.9 single silanols per nm²: first GaCl₃ monomer binds at O–H and loses Cl as HCl; and in this step HY replaces the grafted group's Cl with Y, releasing HCl", "what_changes": "the molecule HY", "about": "These values are gathered from the members' own records, and the series may have further members that aren't given here. A pair of members is compared in the methods that have both. The methods disagree on it if two put it in opposite orders, each by more than any stated margin, and it's otherwise too close to tell if one is within that margin. Signs are counted likewise. A percentage is null where the mean size is within the margin. Agreement between methods doesn't show that they're right.", "quantities": [{"quantity": "the barrier from the lowest earlier minimum on the surface to the saddle, in eV", "methods_and_checks": ["Plane-wave PAW DFT on slabs in VASP 6.6.1, with no zero-point terms. A learned potential proposed the structures, r²SCAN+rVV10 converged them, and any other method is a single point on those. This sort of step missed our check against measurements. Against 4 measured apparent activation energies, of silanes with silica's OH and of water with Al–CH₃, with zero-point terms added, r²SCAN+rVV10 was off by 0.27 eV on average (31% of their mean size), and too low in 2. On the same structures the error was 0.26 eV (30%) in HSE06-D3(BJ), 0.28 eV (33%) in rev-vdW-DF2, 0.48 eV (56%) in RPBE. Of 5 differences over 0.3 eV between those cases, r²SCAN+rVV10 had the right sign in 3, and was off by 0.45 eV (55%) on average. One reference was measured in supercritical CO₂, and one is our slope through two measured rates. No barrier of a metal precursor, or on a nitride, was checked. As a rough test of energies, one molecule's ligand exchanges in r²SCAN+rVV10 released this share of a whole cycle's measured heat, which includes the film's condensation: 72% for Al₂O₃. These checks, and any counts of repeated searches, are from calculations in our DFT code, another code. On our DFT code's structures for 81 cases, VASP's barriers and energies differed from that code's by a mean 0.016 eV in r²SCAN+rVV10 (1.4% of their mean size), by 0.009 eV or less in HSE06-D3(BJ) and RPBE (under 1%), and by 0.031 eV in rev-vdW-DF2 (3%). In the 38 quickest of 64 cases that were repeated whole, r²SCAN+rVV10's values differed by a median 0.013 eV (1%). But three of those searches ended with another path or site, and had values up to fourfold, or 1.5 eV, apart. RPBE has no dispersion term, so can put a state that dispersion binds, as it does a large adsorbed molecule, far too high. The methods' agreement is therefore also counted without it."], "members": [{"member": "H₂O", "note": "Its own record lists a doubt.", "r²SCAN+rVV10": 1.34, "HSE06-D3(BJ)": 1.42, "rev-vdW-DF2": 1.33, "RPBE": 1.35}, {"member": "NH₃", "note": "Its own record lists a doubt. Its saddle is very loose, or another motion's.", "r²SCAN+rVV10": 2.05, "HSE06-D3(BJ)": 2.07, "rev-vdW-DF2": 1.95, "RPBE": 1.97}], "agreement": {"margin": 0.03, "all methods but RPBE": {"on_each_member's_sign": {"agree": 2, "disagree": 0}, "on_each_pair's_order": {"agree": 1, "disagree": 0}}, "all methods": {"on_each_member's_sign": {"agree": 2, "disagree": 0}, "on_each_pair's_order": {"agree": 1, "disagree": 0}}, "HSE06-D3(BJ) against r²SCAN+rVV10": {"on_each_member's_sign": {"agree": 2, "disagree": 0}, "on_each_pair's_order": {"agree": 1, "disagree": 0}, "mean_difference": 0.05, "mean_absolute_difference_as_percent_of_the_mean_size": 2.9, "mean_absolute_difference_in_changes_between_members_as_percent_of_their_mean_size": 8.5}, "rev-vdW-DF2 against r²SCAN+rVV10": {"on_each_member's_sign": {"agree": 2, "disagree": 0}, "on_each_pair's_order": {"agree": 1, "disagree": 0}, "mean_difference": -0.055, "mean_absolute_difference_as_percent_of_the_mean_size": 3.2, "mean_absolute_difference_in_changes_between_members_as_percent_of_their_mean_size": 12.7}, "RPBE against r²SCAN+rVV10": {"on_each_member's_sign": {"agree": 2, "disagree": 0}, "on_each_pair's_order": {"agree": 1, "disagree": 0}, "mean_difference": -0.035, "mean_absolute_difference_as_percent_of_the_mean_size": 2.7, "mean_absolute_difference_in_changes_between_members_as_percent_of_their_mean_size": 12.7}}}, {"quantity": "the largest rise on the whole way from the reactants to the products, any desorption included, in eV", "methods_and_checks": ["Plane-wave PAW DFT on slabs in VASP 6.6.1, with no zero-point terms. A learned potential proposed the structures, r²SCAN+rVV10 converged them, and any other method is a single point on those. This sort of step missed our check against measurements. Against 4 measured apparent activation energies, of silanes with silica's OH and of water with Al–CH₃, with zero-point terms added, r²SCAN+rVV10 was off by 0.27 eV on average (31% of their mean size), and too low in 2. On the same structures the error was 0.26 eV (30%) in HSE06-D3(BJ), 0.28 eV (33%) in rev-vdW-DF2, 0.48 eV (56%) in RPBE. Of 5 differences over 0.3 eV between those cases, r²SCAN+rVV10 had the right sign in 3, and was off by 0.45 eV (55%) on average. One reference was measured in supercritical CO₂, and one is our slope through two measured rates. No barrier of a metal precursor, or on a nitride, was checked. As a rough test of energies, one molecule's ligand exchanges in r²SCAN+rVV10 released this share of a whole cycle's measured heat, which includes the film's condensation: 72% for Al₂O₃. These checks, and any counts of repeated searches, are from calculations in our DFT code, another code. On our DFT code's structures for 81 cases, VASP's barriers and energies differed from that code's by a mean 0.016 eV in r²SCAN+rVV10 (1.4% of their mean size), by 0.009 eV or less in HSE06-D3(BJ) and RPBE (under 1%), and by 0.031 eV in rev-vdW-DF2 (3%). In the 38 quickest of 64 cases that were repeated whole, r²SCAN+rVV10's values differed by a median 0.013 eV (1%). But three of those searches ended with another path or site, and had values up to fourfold, or 1.5 eV, apart. RPBE has no dispersion term, so can put a state that dispersion binds, as it does a large adsorbed molecule, far too high. The methods' agreement is therefore also counted without it."], "members": [{"member": "H₂O", "note": "Its own record lists a doubt.", "r²SCAN+rVV10": 1.44, "HSE06-D3(BJ)": 1.43, "rev-vdW-DF2": 1.33, "RPBE": 1.35}, {"member": "NH₃", "note": "Its own record lists a doubt. Its saddle is very loose, or another motion's.", "r²SCAN+rVV10": 2.05, "HSE06-D3(BJ)": 2.07, "rev-vdW-DF2": 1.95, "RPBE": 1.97}], "agreement": {"margin": 0.03, "all methods but RPBE": {"on_each_member's_sign": {"agree": 2, "disagree": 0}, "on_each_pair's_order": {"agree": 1, "disagree": 0}}, "all methods": {"on_each_member's_sign": {"agree": 2, "disagree": 0}, "on_each_pair's_order": {"agree": 1, "disagree": 0}}, "HSE06-D3(BJ) against r²SCAN+rVV10": {"on_each_member's_sign": {"agree": 2, "disagree": 0}, "on_each_pair's_order": {"agree": 1, "disagree": 0}, "mean_difference": 0.005, "mean_absolute_difference_as_percent_of_the_mean_size": 0.9, "mean_absolute_difference_in_changes_between_members_as_percent_of_their_mean_size": 4.9}, "rev-vdW-DF2 against r²SCAN+rVV10": {"on_each_member's_sign": {"agree": 2, "disagree": 0}, "on_each_pair's_order": {"agree": 1, "disagree": 0}, "mean_difference": -0.105, "mean_absolute_difference_as_percent_of_the_mean_size": 6.0, "mean_absolute_difference_in_changes_between_members_as_percent_of_their_mean_size": 1.6}, "RPBE against r²SCAN+rVV10": {"on_each_member's_sign": {"agree": 2, "disagree": 0}, "on_each_pair's_order": {"agree": 1, "disagree": 0}, "mean_difference": -0.085, "mean_absolute_difference_as_percent_of_the_mean_size": 4.9, "mean_absolute_difference_in_changes_between_members_as_percent_of_their_mean_size": 1.6}}}, {"quantity": "the saddle's energy from the gas, in eV", "methods_and_checks": ["Plane-wave PAW DFT on slabs in VASP 6.6.1, with no zero-point terms. A learned potential proposed the structures, r²SCAN+rVV10 converged them, and any other method is a single point on those. This sort of step missed our check against measurements. Against 4 measured apparent activation energies, of silanes with silica's OH and of water with Al–CH₃, with zero-point terms added, r²SCAN+rVV10 was off by 0.27 eV on average (31% of their mean size), and too low in 2. On the same structures the error was 0.26 eV (30%) in HSE06-D3(BJ), 0.28 eV (33%) in rev-vdW-DF2, 0.48 eV (56%) in RPBE. Of 5 differences over 0.3 eV between those cases, r²SCAN+rVV10 had the right sign in 3, and was off by 0.45 eV (55%) on average. One reference was measured in supercritical CO₂, and one is our slope through two measured rates. No barrier of a metal precursor, or on a nitride, was checked. As a rough test of energies, one molecule's ligand exchanges in r²SCAN+rVV10 released this share of a whole cycle's measured heat, which includes the film's condensation: 72% for Al₂O₃. These checks, and any counts of repeated searches, are from calculations in our DFT code, another code. On our DFT code's structures for 81 cases, VASP's barriers and energies differed from that code's by a mean 0.016 eV in r²SCAN+rVV10 (1.4% of their mean size), by 0.009 eV or less in HSE06-D3(BJ) and RPBE (under 1%), and by 0.031 eV in rev-vdW-DF2 (3%). In the 38 quickest of 64 cases that were repeated whole, r²SCAN+rVV10's values differed by a median 0.013 eV (1%). But three of those searches ended with another path or site, and had values up to fourfold, or 1.5 eV, apart. RPBE has no dispersion term, so can put a state that dispersion binds, as it does a large adsorbed molecule, far too high. The methods' agreement is therefore also counted without it."], "members": [{"member": "H₂O", "note": "Its own record lists a doubt.", "r²SCAN+rVV10": 0.37, "HSE06-D3(BJ)": 0.5, "rev-vdW-DF2": 0.43, "RPBE": 0.86}, {"member": "NH₃", "note": "Its own record lists a doubt. Its saddle is very loose, or another motion's.", "r²SCAN+rVV10": 0.8, "HSE06-D3(BJ)": 0.78, "rev-vdW-DF2": 0.77, "RPBE": 0.95}], "agreement": {"margin": 0.03, "all methods but RPBE": {"on_each_member's_sign": {"agree": 2, "disagree": 0}, "on_each_pair's_order": {"agree": 1, "disagree": 0}}, "all methods": {"on_each_member's_sign": {"agree": 2, "disagree": 0}, "on_each_pair's_order": {"agree": 1, "disagree": 0}}, "HSE06-D3(BJ) against r²SCAN+rVV10": {"on_each_member's_sign": {"agree": 2, "disagree": 0}, "on_each_pair's_order": {"agree": 1, "disagree": 0}, "mean_difference": 0.055, "mean_absolute_difference_as_percent_of_the_mean_size": 12.8, "mean_absolute_difference_in_changes_between_members_as_percent_of_their_mean_size": 34.9}, "rev-vdW-DF2 against r²SCAN+rVV10": {"on_each_member's_sign": {"agree": 2, "disagree": 0}, "on_each_pair's_order": {"agree": 1, "disagree": 0}, "mean_difference": 0.015, "mean_absolute_difference_as_percent_of_the_mean_size": 7.7, "mean_absolute_difference_in_changes_between_members_as_percent_of_their_mean_size": 20.9}, "RPBE against r²SCAN+rVV10": {"on_each_member's_sign": {"agree": 2, "disagree": 0}, "on_each_pair's_order": {"agree": 1, "disagree": 0}, "mean_difference": 0.32, "mean_absolute_difference_as_percent_of_the_mean_size": 54.7, "mean_absolute_difference_in_changes_between_members_as_percent_of_their_mean_size": 79.1}}}, {"quantity": "the adsorption energy, in eV", "methods_and_checks": ["Plane-wave PAW DFT on slabs in VASP 6.6.1, with no zero-point terms. A learned potential proposed the structures, r²SCAN+rVV10 converged them, and any other method is a single point on those. This sort of step missed our check against measurements. Against 4 measured apparent activation energies, of silanes with silica's OH and of water with Al–CH₃, with zero-point terms added, r²SCAN+rVV10 was off by 0.27 eV on average (31% of their mean size), and too low in 2. On the same structures the error was 0.26 eV (30%) in HSE06-D3(BJ), 0.28 eV (33%) in rev-vdW-DF2, 0.48 eV (56%) in RPBE. Of 5 differences over 0.3 eV between those cases, r²SCAN+rVV10 had the right sign in 3, and was off by 0.45 eV (55%) on average. One reference was measured in supercritical CO₂, and one is our slope through two measured rates. No barrier of a metal precursor, or on a nitride, was checked. As a rough test of energies, one molecule's ligand exchanges in r²SCAN+rVV10 released this share of a whole cycle's measured heat, which includes the film's condensation: 72% for Al₂O₃. These checks, and any counts of repeated searches, are from calculations in our DFT code, another code. On our DFT code's structures for 81 cases, VASP's barriers and energies differed from that code's by a mean 0.016 eV in r²SCAN+rVV10 (1.4% of their mean size), by 0.009 eV or less in HSE06-D3(BJ) and RPBE (under 1%), and by 0.031 eV in rev-vdW-DF2 (3%). In the 38 quickest of 64 cases that were repeated whole, r²SCAN+rVV10's values differed by a median 0.013 eV (1%). But three of those searches ended with another path or site, and had values up to fourfold, or 1.5 eV, apart. RPBE has no dispersion term, so can put a state that dispersion binds, as it does a large adsorbed molecule, far too high. The methods' agreement is therefore also counted without it."], "members": [{"member": "H₂O", "note": "Its own record lists a doubt.", "r²SCAN+rVV10": -0.97, "HSE06-D3(BJ)": -0.92, "rev-vdW-DF2": -0.9, "RPBE": -0.49}, {"member": "NH₃", "note": "Its own record lists a doubt. In its adsorbed state a bond of the surface's own has already changed.", "r²SCAN+rVV10": -1.25, "HSE06-D3(BJ)": -1.3, "rev-vdW-DF2": -1.18, "RPBE": -1.03}], "agreement": {"margin": 0.03, "all methods but RPBE": {"on_each_member's_sign": {"agree": 2, "disagree": 0}, "on_each_pair's_order": {"agree": 1, "disagree": 0}}, "all methods": {"on_each_member's_sign": {"agree": 2, "disagree": 0}, "on_each_pair's_order": {"agree": 1, "disagree": 0}}, "HSE06-D3(BJ) against r²SCAN+rVV10": {"on_each_member's_sign": {"agree": 2, "disagree": 0}, "on_each_pair's_order": {"agree": 1, "disagree": 0}, "mean_difference": 0.0, "mean_absolute_difference_as_percent_of_the_mean_size": 4.5, "mean_absolute_difference_in_changes_between_members_as_percent_of_their_mean_size": 35.7}, "rev-vdW-DF2 against r²SCAN+rVV10": {"on_each_member's_sign": {"agree": 2, "disagree": 0}, "on_each_pair's_order": {"agree": 1, "disagree": 0}, "mean_difference": 0.07, "mean_absolute_difference_as_percent_of_the_mean_size": 6.3, "mean_absolute_difference_in_changes_between_members_as_percent_of_their_mean_size": 0.0}, "RPBE against r²SCAN+rVV10": {"on_each_member's_sign": {"agree": 2, "disagree": 0}, "on_each_pair's_order": {"agree": 1, "disagree": 0}, "mean_difference": 0.35, "mean_absolute_difference_as_percent_of_the_mean_size": 31.5, "mean_absolute_difference_in_changes_between_members_as_percent_of_their_mean_size": 92.9}}}, {"quantity": "the reaction energy, in eV", "methods_and_checks": ["Plane-wave PAW DFT on slabs in VASP 6.6.1, with no zero-point terms. A learned potential proposed the structures, r²SCAN+rVV10 converged them, and any other method is a single point on those. This sort of step missed our check against measurements. Against 4 measured apparent activation energies, of silanes with silica's OH and of water with Al–CH₃, with zero-point terms added, r²SCAN+rVV10 was off by 0.27 eV on average (31% of their mean size), and too low in 2. On the same structures the error was 0.26 eV (30%) in HSE06-D3(BJ), 0.28 eV (33%) in rev-vdW-DF2, 0.48 eV (56%) in RPBE. Of 5 differences over 0.3 eV between those cases, r²SCAN+rVV10 had the right sign in 3, and was off by 0.45 eV (55%) on average. One reference was measured in supercritical CO₂, and one is our slope through two measured rates. No barrier of a metal precursor, or on a nitride, was checked. As a rough test of energies, one molecule's ligand exchanges in r²SCAN+rVV10 released this share of a whole cycle's measured heat, which includes the film's condensation: 72% for Al₂O₃. These checks, and any counts of repeated searches, are from calculations in our DFT code, another code. On our DFT code's structures for 81 cases, VASP's barriers and energies differed from that code's by a mean 0.016 eV in r²SCAN+rVV10 (1.4% of their mean size), by 0.009 eV or less in HSE06-D3(BJ) and RPBE (under 1%), and by 0.031 eV in rev-vdW-DF2 (3%). In the 38 quickest of 64 cases that were repeated whole, r²SCAN+rVV10's values differed by a median 0.013 eV (1%). But three of those searches ended with another path or site, and had values up to fourfold, or 1.5 eV, apart. RPBE has no dispersion term, so can put a state that dispersion binds, as it does a large adsorbed molecule, far too high. The methods' agreement is therefore also counted without it."], "members": [{"member": "H₂O", "note": "Its own record lists a doubt.", "r²SCAN+rVV10": 0.47, "HSE06-D3(BJ)": 0.52, "rev-vdW-DF2": 0.44, "RPBE": 0.4}, {"member": "NH₃", "note": "Its own record lists a doubt.", "r²SCAN+rVV10": 0.69, "HSE06-D3(BJ)": 0.71, "rev-vdW-DF2": 0.62, "RPBE": 0.69}], "agreement": {"margin": 0.03, "all methods but RPBE": {"on_each_member's_sign": {"agree": 2, "disagree": 0}, "on_each_pair's_order": {"agree": 1, "disagree": 0}}, "all methods": {"on_each_member's_sign": {"agree": 2, "disagree": 0}, "on_each_pair's_order": {"agree": 1, "disagree": 0}}, "HSE06-D3(BJ) against r²SCAN+rVV10": {"on_each_member's_sign": {"agree": 2, "disagree": 0}, "on_each_pair's_order": {"agree": 1, "disagree": 0}, "mean_difference": 0.035, "mean_absolute_difference_as_percent_of_the_mean_size": 6.0, "mean_absolute_difference_in_changes_between_members_as_percent_of_their_mean_size": 13.6}, "rev-vdW-DF2 against r²SCAN+rVV10": {"on_each_member's_sign": {"agree": 2, "disagree": 0}, "on_each_pair's_order": {"agree": 1, "disagree": 0}, "mean_difference": -0.05, "mean_absolute_difference_as_percent_of_the_mean_size": 8.6, "mean_absolute_difference_in_changes_between_members_as_percent_of_their_mean_size": 18.2}, "RPBE against r²SCAN+rVV10": {"on_each_member's_sign": {"agree": 2, "disagree": 0}, "on_each_pair's_order": {"agree": 1, "disagree": 0}, "mean_difference": -0.035, "mean_absolute_difference_as_percent_of_the_mean_size": 6.0, "mean_absolute_difference_in_changes_between_members_as_percent_of_their_mean_size": 31.8}}}]}